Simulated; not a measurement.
{"formula": "RhAsO4", "space_group": "I4_1md", "property": "band gap", "method": {"name": "HSE06, without phonons or spin–orbit coupling, but for the values that name the coupling", "program": "dft"}, "notes": ["HSE06's band edges were sought on its k-mesh, at points where the ground state's bands lie at or near their edges, and where its own levels pointed to a narrower gap. So a place that symmetry doesn't fix is usually taken from those bands, and is only rough.", "Coordinates of k are in the reciprocal axes of the conventional cell."], "values": {"band_gap_eV": 1.5, "gap_type": "indirect", "valence_top_at": "near k = (0, 0, 0.63)", "conduction_bottom_at": "Γ", "least_direct_gap_eV": 1.8, "least_direct_gap_at": "Γ", "band_gap_with_spin_orbit_eV": 1.51}, "structure": {"cell": {"a": 6.349, "c": 5.949}, "sites": [["Rh", "4a", 0, 0, 0], ["As", "4a", 0, 0, 0.4879], ["O", "8b", 0, 0.1876, 0.2619], ["O", "8b", 0, 0.1899, 0.7242]], "relaxed_in": "r²SCAN", "starting_structure": "a calculated one from the Materials Project"}, "ground_state": {"method": "r²SCAN", "program": "dft", "energy_above_hull_meV_per_atom": 0, "band_gap_eV": 0.25, "magnetic_order": "none"}, "notes_on_the_results": {"notes": ["The gap with spin–orbit coupling is HSE06's, plus the 0.01 eV that the coupling adds to the gap in r²SCAN on this structure."], "on_the_method": {"known_error": "In our tests on 13 compounds of Ru, Rh or Os without moments, to which it gave under 2.3 eV, HSE06's gap was always wider than the measured one, by 0.35 eV on average."}}, "run_times": {"this_property": ["HSE06 single point with band energies (12 atoms, 5×5×5 k-mesh, bands at 6 k-points): 37 s on 16 vCPUs (Intel Xeon).", "r²SCAN+SOC single point with band energies (12 atoms, 5×5×5 k-mesh, with a search for the band edges over many further k-points): 16 s on 16 vCPUs (AMD EPYC).", "Together these used 14 vCPU-minutes.", "Of these, the runs added for a study of the band edges with spin–orbit coupling (methods run: r²SCAN+SOC) used 4.3 vCPU-minutes.", "A calculation may also rest on runs that weren't added for it."]}}